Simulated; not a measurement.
{"formula": "Ba3PAt2", "space_group": "C2/m", "property": "electric field gradients and quadrupole couplings", "method": {"name": "r²SCAN+rVV10", "program": "dft", "known_error": "In our tests on 74 crystals, 83 quadrupole couplings of various elements lay typically 10% from the measured ones, and within 25% four times in five, though small ones can be far off."}, "notes": ["The gradients are for atoms at rest. Vzz is the tensor's principal value of largest size. A coupling is the size of eQVzz/h, for the isotope's tabulated quadrupole moment Q (Stone, IAEA, INDC(NDS)-0833, 2021). A site's number counts its element's sites in the structure's order.", "Spin–orbit coupling is left out, which can move the gradients at and beside At. In our tests it moved some heavy elements' by next to nothing, and Bi's in Bi₂Se₃ by over half.", "We haven't compared a gradient at At1, At2 and At3 with measurement, so the known error doesn't cover it.", "The remaining notes are on the crystal's structure and ground state.", "Nearly all the compounds of At from which the hull is built are copies of like elements' compounds, so a missing competing phase is likelier than usual.", "Spin–orbit coupling, left out unless a result names it, is strong in At. In our r²SCAN tests it raised four astatides' formation energies by 0.2 eV per At atom, lowered KAtF₄'s by as much, and narrowed the astatides' gaps by up to 0.9 eV."], "caution": "Some of these results are doubtful; see the notes after them.", "values": {"sites": {"Ba1": {"Vzz_1e21_V_per_m2": 6.32, "asymmetry": 0.91, "Vzz_axis": "towards a neighbouring At", "isotope": "137Ba", "quadrupole_coupling_size_MHz": 36.1, "highest_NQR_line_MHz": 20.4}, "Ba2": {"Vzz_1e21_V_per_m2": 6.56, "asymmetry": 0.83, "Vzz_axis": "towards a neighbouring At", "isotope": "137Ba", "quadrupole_coupling_size_MHz": 37.4, "highest_NQR_line_MHz": 20.7}, "P": {"Vzz_1e21_V_per_m2": 0.39, "asymmetry": 0.1}, "At1": {"Vzz_1e21_V_per_m2": 3.95, "asymmetry": 0.04}, "At2": {"Vzz_1e21_V_per_m2": -8.88, "asymmetry": 0.29}, "At3": {"Vzz_1e21_V_per_m2": 5.64, "asymmetry": 0.87}}}, "structure": {"cell": {"a": 8.385, "b": 14.474, "c": 8.752, "beta": 108.52}, "sites": [["Ba", "4i", 0.298, 0, 0.7951], ["Ba", "8j", 0.2449, 0.317, 0.7866], ["P", "4g", 0, 0.3314, 0], ["At", "2a", 0, 0, 0], ["At", "2d", 0, 0.5, 0.5], ["At", "4h", 0, 0.1537, 0.5]], "relaxed_in": "r²SCAN+rVV10", "starting_structure": "a guess, made by putting other elements into another crystal's structure, with its cell estimated from like compounds, by learned potentials and a fit to DFT's volumes"}, "ground_state": {"method": "r²SCAN+rVV10", "program": "dft", "energy_above_hull_meV_per_atom": 0, "magnetic_order": "none"}, "notes_on_the_results": {"notes": ["At P, At1, At2 and At3, a coarser mesh of k-points may change the gradient by up to a quarter, or by 0.04 × 10²¹ V/m² where it is small.", "Where the asymmetry is near 1, Vzz's sign and axis say little."]}, "run_times": {"this_property": ["r²SCAN+rVV10 single point with electric field gradients, 2 runs (12 atoms): 44 s (192 k-points) and 64 s (448 k-points) on 16 vCPUs (Intel Xeon)."]}}